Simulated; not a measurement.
{"formula": "Ca2Rh3PdAs4", "space_group": "P-4m2", "property": "relaxed structure and formation energy", "method": {"name": "r²SCAN", "program": "dft", "known_error": "On compounds other than oxides and halides in our tests, it missed measured formation enthalpies by 0.06 eV per atom and volumes by 1.6% on average. Its competing phases and elements may have used any of our builds. Put on one zero, their energies agreed within 0.13 meV per atom in nine of ten, but about one magnetic run in fifty ended in another state."}, "notes": ["A learned potential took the relaxation's first steps, and DFT finished it. No distortion of lower symmetry was looked for, except any that an order of spins or orbitals brings, so the crystal may be unstable against one.", "The hull is built from a list of measured and predicted phases of these elements, in the same method. Most of those were relaxed by a learned potential and then loosely by DFT, which in a few left the potential's cell as it was.", "In our tests the cohesive energies of 22 transition metals missed by 0.4 eV per atom on average, and a compound carries its elements' errors in proportion.", "The states at the Fermi level are averaged over about 0.1 eV.", "A label such as Rh1 counts that element's sites, in the structure's order.", "Our list of phases has no other structure of this formula, so none was compared."], "structure": {"cell": {"a": 4.331, "c": 9.736}, "sites": [["Ca", "2g", 0, 0.5, 0.2571], ["Rh", "1a", 0, 0, 0], ["Rh", "2g", 0, 0.5, 0.6165], ["Pd", "1b", 0.5, 0.5, 0], ["As", "1c", 0.5, 0.5, 0.5], ["As", "1d", 0, 0, 0.5], ["As", "2g", 0, 0.5, 0.8653]], "relaxed_in": "r²SCAN", "before_relaxation": {"source": "a calculated one from the Alexandria database", "space_group": "P-4m2", "cell": {"a": 4.324, "c": 9.997}, "sites": [["Ca", "2g", 0, 0.5, 0.2558], ["Rh", "1a", 0, 0, 0], ["Rh", "2g", 0, 0.5, 0.6226], ["Pd", "1b", 0.5, 0.5, 0], ["As", "1c", 0.5, 0.5, 0.5], ["As", "1d", 0, 0, 0.5], ["As", "2g", 0, 0.5, 0.8655]]}}, "values": {"formation_energy_eV_per_atom": -0.812, "energy_above_hull_meV_per_atom": 63, "cohesive_energy_eV_per_atom": 4.42, "band_gap_eV": 0.0, "states_at_fermi_level_per_eV_per_atom": 0.58, "unenhanced_sommerfeld_coefficient_mJ_per_K2_per_mol_of_atoms": 1.36, "density_g_per_cm3": 7.23, "volume_Å3_per_atom": 18.26, "magnetic_order": "none", "dimensions_of_bonding": 3, "is_polar": false, "nearest_neighbours_Å": {"Rh–As": 2.42, "Pd–As": 2.53, "Ca–As": 3.21}, "neighbours": {"Ca": "8 As (4 at 3.21 and 4 at 3.29 Å) and 6 Rh (4 at 3.30 and 2 at 3.31 Å) [1 more As at 3.82 Å]", "Rh1": "4 As at 2.53 Å and 4 Pd at 3.06 Å [RhAs₄ tetrahedron, angles 106 to 118°]", "Rh2": "5 As (1 at 2.42 and 4 at 2.44 Å) [distorted RhAs₅ square pyramid]", "Pd": "4 As at 2.53 Å and 4 Rh at 3.06 Å [PdAs₄ tetrahedron, angles 106 to 118°]", "As1 and As2": "4 Rh at 2.44 Å and 4 Ca at 3.21 Å", "As3": "3 Rh (1 at 2.42 and 2 at 2.53 Å), 2 Pd at 2.53 Å and 4 Ca at 3.29 Å"}, "shortest_distances_of_other_pairs_Å": {"Ca–Pd": 3.31, "Rh–Rh": 3.81}, "lowest_mixture_of_other_formulas": [{"formula": "Ca5Rh19As12", "space_group": "P-62m", "share_of_atoms": 0.465, "formation_energy_eV_per_atom": -0.804, "structure_is_by_analogy": true}, {"formula": "CaPdAs", "space_group": "P-6m2", "share_of_atoms": 0.3, "formation_energy_eV_per_atom": -1.058, "structure_is_by_analogy": true}, {"formula": "RhAs2", "space_group": "P2_1/c", "share_of_atoms": 0.165, "formation_energy_eV_per_atom": -0.568, "structure_is_from": "the Materials Project"}, {"formula": "CaAs", "space_group": "P-62m", "share_of_atoms": 0.071, "formation_energy_eV_per_atom": -1.288, "structure_is_from": "the Materials Project"}], "energy_above_that_mixture_meV_per_atom": 63}, "notes_on_the_results": {"notes": ["Through its 8 As, Ca shares faces with 4 Ca and 5 Rh, edges with 4 Ca, 2 Rh and 2 Pd, and corners with 4 Ca, 8 Rh and 4 Pd. Through its 4 As, Rh1 shares edges with 4 Ca and 4 Pd, and corners with 8 Ca and 8 Rh (Rh–As–Rh 118 to 121°). Through its 5 As, Rh2 shares faces with 5 Ca, edges with 4 Rh, and corners with 4 Ca, 6 Rh (Rh–As–Rh 121 to 125°) and 2 Pd. Through its 4 As, Pd shares edges with 4 Ca and 4 Rh, and corners with 8 Ca, 4 Rh and 4 Pd (Pd–As–Pd 118°).", "The formation energy is relative to fcc Ca, fcc Rh, fcc Pd (ferromagnetic in r²SCAN, unlike the real metal; the moments lower that metal by about 10 meV per Pd atom) and black As (not its usual form).", "No lower state came from starting with parallel or opposed spins."]}, "run_times": {"relaxation_and_ground_state": ["The learned potential PET-MAD, first guess at the structure, which DFT may not use (10 atoms): 13 s on 4 vCPUs (Intel Xeon).", "r²SCAN single point, 9 runs (10 atoms): from 10 s (200 k-points, light settings) to 33 s (486 k-points) on 4 vCPUs (AMD EPYC), summing to 3.0 min.", "r²SCAN single point, 3 runs (20 atoms, spin-polarised, light settings): from 20 s (100 k-points) to 57 s (98 k-points) on 16 vCPUs, summing to 1.8 min.", "r²SCAN relaxation (10 atoms, 216 k-points, 5 steps): 11 s on 16 vCPUs (AMD EPYC).", "r²SCAN single point with band energies (10 atoms, 256 k-points, bands at 126 k-points): 19 s on 16 vCPUs (AMD EPYC).", "Together these used 50 vCPU-minutes."]}}